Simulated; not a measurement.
{"formula": "Sc3NiIr2", "space_group": "P4/mmm", "property": "plasma frequency and Fermi velocity", "method": {"name": "r²SCAN", "program": "The DFT code and BoltzTraP2 26.3.1", "known_error": "In our tests on 28 metals, its plasma frequencies missed the measured ones by 13% in the median and were mostly too high, most of all in the magnets Fe and FeSn, at 1.7 and 2.6 times the measured."}, "notes": ["BoltzTraP2 interpolated the bands from 507 irreducible k-points. The sums over the Fermi surface are at 300 K, without spin–orbit coupling. The plasma frequency is Drude's, unscreened. All electrons are taken to have one mean free path λ, which isn't calculated. Correlations that make electrons heavier are left out."], "caution": "The crystal's structure or ground state is in some doubt; see the notes after the results.", "structure": {"cell": {"a": 3.162, "c": 9.773}, "sites": [["Sc", "1a", 0, 0, 0], ["Sc", "2g", 0, 0, 0.3372], ["Ni", "1d", 0.5, 0.5, 0.5], ["Ir", "2h", 0.5, 0.5, 0.1705]], "relaxed_in": "r²SCAN", "starting_structure": "a calculated one from the Alexandria database"}, "values": {"plasma_frequency_eV": 4.88, "rms_fermi_velocity_1e5_m_per_s": 5.83, "resistivity_times_mean_free_path_1e-16_ohm_m2": 12.9, "lowest_plasma_frequency_eV": 3.8, "highest_plasma_frequency_eV": 6.51, "resistivity_times_mean_free_path_along_best_axis_1e-16_ohm_m2": 8.35, "resistivity_times_mean_free_path_along_worst_axis_1e-16_ohm_m2": 17.7}, "ground_state": {"method": "r²SCAN", "program": "dft", "energy_above_hull_meV_per_atom": 20, "magnetic_order": "none"}, "notes_on_the_results": {"notes": ["The plasma frequency is 3.80 eV in the ab plane and 6.51 along c, with a root mean square of 4.88. On their own k-mesh, these sums have 0.44 states per eV and atom at the Fermi level.", "The resistivity times λ is 17.7 × 10⁻¹⁶ Ω m² in the ab plane and 8.35 along c, with a harmonic mean of 12.9.", "The remaining notes are on the crystal's structure and ground state.", "Another structure of this formula, one built by analogy with a form of Sc₃NiPt₂, in space group P-3m1, lies 18 meV per atom below the crystal."]}, "run_times": {"this_property": ["r²SCAN single point with band energies, 4 runs (6 atoms, 486 k-points): from 15 s (bands at 84 k-points) to 39 s (bands at 320 k-points) on 4 vCPUs (Intel Xeon), summing to 1.9 min.", "r²SCAN single point with band energies (6 atoms, 486 k-points, bands at 507 k-points): 5 s on 16 vCPUs (AMD EPYC).", "BoltzTraP2, band interpolation and Boltzmann transport, 3 runs (6 atoms, 7 bands): from 8 s (507 irreducible k-points) to 10 s (216 irreducible k-points) on 4 vCPUs (AMD EPYC), summing to 28 s.", "Together these used 11 vCPU-minutes."]}}